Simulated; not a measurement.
{"formula": "CsBiCdCl6", "space_group": "P312", "property": "effective masses", "method": {"name": "r²SCAN+rVV10 without spin–orbit coupling or phonons, as the bare bands' conductivity masses, averaged over each edge's carriers at 300 K", "program": "The DFT code and BoltzTraP2 26.3.1"}, "notes": ["A carrier's mass is the harmonic mean over directions.", "The distance to the next band is the least at one k-point, among the states within 0.1 eV of the edge.", "A density-of-states mass gives the effective density of states at 300 K, and can lie under the conductivity mass where a band isn't parabolic.", "Spin–orbit coupling on its heavy atoms can change the masses markedly.", "Coordinates of k are in the reciprocal axes of the conventional cell.", "The remaining notes are on the crystal's structure and ground state.", "Without spin–orbit coupling, the gap in r²SCAN+rVV10 of a compound of Pb, Bi or Po can be far wider than the real one, as it is in PbTe and Bi₂Te₃.", "With spin–orbit coupling a gap in r²SCAN+rVV10 is usually too narrow, so it needn't be nearer the real one than the gap without."], "caution": "Some of these results are doubtful; see the notes after them.", "structure": {"cell": {"a": 6.95, "c": 7.555}, "sites": [["Cs", "1a", 0, 0, 0], ["Bi", "1d", "1/3", "2/3", 0.5], ["Cd", "1f", "2/3", "1/3", 0.5], ["Cl", "6l", 0.3797, 0.0094, 0.7046]], "relaxed_in": "r²SCAN+rVV10", "starting_structure": "a calculated one from the Alexandria database"}, "values": {"electron_mass_mₑ": 1.6, "electron_masses_by_direction_mₑ": {"in the ab plane": 1.4, "along c": 2.2}, "electron_density_of_states_mass_mₑ": 2.7, "effective_density_of_conduction_states_at_300_K_per_cm3": 1.1e+20, "conduction_bottom_at": "A", "distance_to_the_next_conduction_band_eV": 0.19, "hole_mass_mₑ": 31, "hole_masses_by_direction_mₑ": {"in the ab plane": 29, "along c": 35}, "hole_density_of_states_mass_mₑ": 20, "effective_density_of_valence_states_at_300_K_per_cm3": 2.3e+21, "valence_top_at": "near k = (0.67, −0.33, 0.44)", "distance_to_the_next_valence_band_eV": 0.43}, "ground_state": {"method": "r²SCAN+rVV10", "program": "dft", "energy_above_hull_meV_per_atom": 36, "magnetic_order": "none"}, "notes_on_the_results": {"on_the_method": {"known_error": "We have no test on bands as narrow as its holes', whose masses depend strongly on the functional, and whose real carriers often hop as small polarons."}}, "run_times": {"this_property": ["r²SCAN+rVV10 single point with band energies, 2 runs (9 atoms, 48 k-points): 10 s (bands at 1 k-point) and 21 s (bands at 33 k-points) on 4 vCPUs (Intel Xeon).", "r²SCAN+rVV10 single point with band energies, 4 runs (9 atoms, 48 k-points): from 7 s (bands at 75 k-points) to 29 s (bands at 320 k-points) on 16 vCPUs, summing to 67 s.", "BoltzTraP2, band interpolation and Boltzmann transport (9 atoms, 5 bands, 259 irreducible k-points): 4 s on 4 vCPUs (AMD EPYC).", "Together these used 20 vCPU-minutes."]}}